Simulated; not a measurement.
{"formula": "Sb2AsP", "space_group": "Cm", "property": "relaxed structure and formation energy", "method": {"name": "r²SCAN+rVV10", "program": "dft", "known_error": "On layered crystals in our tests, it missed measured formation enthalpies by 0.08 eV per atom and volumes by 1.9% on average. Its competing phases and elements may have used any of our builds. Put on one zero, their energies agreed within 0.13 meV per atom in nine of ten, but about one magnetic run in fifty ended in another state."}, "notes": ["A learned potential took the relaxation's first steps, and DFT finished it. No distortion of lower symmetry was looked for, except any that an order of spins or orbitals brings, so the crystal may be unstable against one.", "The values with spin–orbit coupling rest on a further run, with no atom moved. All the others leave it out.", "The hull is built from a list of measured and predicted phases of these elements, in the same method. Most of those were relaxed by a learned potential and then loosely by DFT, which in a few left the potential's cell as it was.", "A label such as Sb1 counts that element's sites, in the structure's order.", "Our list of phases has no other structure of this formula, so none was compared."], "caution": "Some of these results are doubtful; see the notes after them.", "structure": {"cell": {"a": 11.614, "b": 3.912, "c": 4.641, "beta": 90.37}, "sites": [["Sb", "2a", 0, 0, 0], ["Sb", "2a", 0.2665, 0, 0.4757], ["As", "2a", 0.4903, 0, 0.6112], ["P", "2a", 0.7849, 0, 0.1112]], "relaxed_in": "r²SCAN+rVV10", "before_relaxation": {"source": "a calculated one from the Alexandria database", "space_group": "Cm", "cell": {"a": 11.808, "b": 3.985, "c": 4.55, "beta": 90.41}, "sites": [["Sb", "2a", 0, 0, 0], ["Sb", "2a", 0.2678, 0, 0.4723], ["As", "2a", 0.4929, 0, 0.597], ["P", "2a", 0.7851, 0, 0.0963]]}}, "values": {"formation_energy_eV_per_atom": 0.051, "energy_above_hull_meV_per_atom": 57, "cohesive_energy_eV_per_atom": 3.0, "band_gap_eV": 0.19, "gap_is_direct": false, "least_direct_gap_eV": 0.42, "density_g_per_cm3": 5.5, "volume_Å3_per_atom": 26.36, "magnetic_order": "none", "formation_energy_with_spin_orbit_eV_per_atom": 0.055, "band_gap_with_spin_orbit_eV": 0.17, "least_direct_gap_with_spin_orbit_eV": 0.36, "dimensions_of_bonding": 2, "is_polar": true, "nearest_neighbours_Å": {"Sb–P": 2.55, "Sb–As": 2.66}, "neighbours": {"Sb1": "1 P at 2.55 Å and 4 As (2 at 2.66 and 2 at 3.45 Å) [SbPAs₂ trigonal pyramid]", "Sb2": "2 P at 2.60 Å and 1 As at 2.67 Å [SbP₂As trigonal pyramid]", "As": "5 Sb (2 at 2.66, 1 at 2.67 and 2 at 3.45 Å)", "P": "3 Sb (1 at 2.55 and 2 at 2.60 Å)"}, "shortest_distances_of_other_pairs_Å": {"Sb–Sb": 3.79}, "lowest_mixture_of_other_formulas": [{"formula": "SbAs", "space_group": "R3m", "share_of_atoms": 0.5, "formation_energy_eV_per_atom": -0.011, "structure_is_from": "the Materials Project"}, {"formula": "P", "share_of_atoms": 0.25}, {"formula": "Sb", "share_of_atoms": 0.25}], "energy_above_that_mixture_meV_per_atom": 57}, "notes_on_the_results": {"notes": ["With a gap as narrow as this crystal's, r²SCAN+rVV10 can put the wrong valley lowest, as it does in Ge.", "Through its 4 As and 1 P, Sb1 shares edges with 6 Sb, and corners with 6 Sb (Sb–As–Sb 101 to 167°). Through its 1 As and 2 P, Sb2 shares edges with 2 Sb, and corners with 4 Sb (Sb–P/As–Sb 98 to 101°).", "The strongest bonds, judged by their lengths, form layers, and the shortest contact between those is Sb–Sb at 3.79 Å.", "The formation energy is relative to rhombohedral Sb, grey As and black P (measured enthalpies usually start from red P or else from white P, which lies higher).", "No moments survive from a start with parallel spins.", "The band gap is indirect, from a point near k = (0, 0, 0.4) to a point near k = (1, 0.11, 0). The least direct gap lies at a point near k = (0.88, 0, 0.01). Here k is in the reciprocal axes of the conventional cell.", "Spin–orbit coupling changes the gap by at most a third, and on average narrows the direct gaps by under a third of the least one, so the bands are taken not to be inverted by it.", "In r²SCAN+rVV10, a gap as narrow as this crystal's is often half the real one, or less."]}, "run_times": {"relaxation_and_ground_state": ["The learned potential PET-MAD, first guess at the structure, which DFT may not use (4 atoms): 15 s on 4 vCPUs (AMD EPYC).", "r²SCAN+rVV10 single point, 4 runs (4 atoms): from 5 s (120 k-points, light settings) to 10 s (80 k-points, spin-polarised) on 4 vCPUs (AMD EPYC), summing to 31 s.", "r²SCAN+rVV10 relaxation (4 atoms, 162 k-points, 11 steps): 25 s on 4 vCPUs (AMD EPYC).", "r²SCAN+rVV10 relaxation (4 atoms, 384 k-points, 8 steps): 13 s on 16 vCPUs (AMD EPYC).", "r²SCAN+rVV10 single point with band energies (4 atoms, 200 k-points, bands at 317 k-points): 9 s on 16 vCPUs (AMD EPYC).", "r²SCAN+rVV10 single point with band energies, 2 runs (4 atoms, 200 k-points): 12 s (bands at 70 k-points) and 13 s (bands at 85 k-points) on 4 vCPUs (AMD EPYC).", "r²SCAN+rVV10+SOC single point with band energies, 2 runs (4 atoms, 120 k-points): 7 s (bands at 15 k-points) and 11 s (with a search for the band edges over many further k-points) on 16 vCPUs (AMD EPYC).", "Together these used 17 vCPU-minutes."]}}